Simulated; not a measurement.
{"formula": "Li2NpO4", "space_group": "Imma", "property": "relaxed structure and formation energy", "method": {"name": "r²SCAN", "program": "dft", "known_error": "On compounds of Pa to Cm in our tests, with or without rVV10, it missed over 50 measured formation enthalpies by 0.07 to 0.08 eV per atom and 147 volumes by 2.2% on average."}, "notes": ["A learned potential took the relaxation's first steps, and DFT finished it. No distortion of lower symmetry was looked for, except any that an order of spins or orbitals brings, so the crystal may be unstable against one.", "The values with spin–orbit coupling rest on a further run, with no atom moved and the spins started along c. All the others leave it out. With Pa to Cm we haven't tested the coupling's effect on the formation energy against measurement, and it can differ much between functionals and between programs.", "The hull is built from a list of measured and predicted phases of these elements, in the same method. Most of those were relaxed by a learned potential and then loosely by DFT, which in a few left the potential's cell as it was.", "In our tests the cohesive energies of Th to Cm missed by up to 1 eV per atom.", "A label such as Li1 counts that element's sites, in the structure's order.", "The formation energy is relative to bcc Li, α-Np and O₂ molecules.", "A partly filled 5f shell has several states in r²SCAN, and a calculation can end in one that is up to 0.1 eV per atom above the lowest, with another gap and another ranking of the magnetic orders.", "The moments on neptunium are the spins alone, without the orbital moment, which opposes the spin and is usually as large or larger. The real moments on neptunium, and their order, may be quite different, or they may vanish.", "Neptunium has no stable isotope, so this crystal is radioactive.", "Its gap is called direct or indirect in the zone of the magnetic cell, which is twice as large as the crystal's primitive cell and folds its bands. r²SCAN puts the filled 5f levels of neptunium too high and the empty ones too low, so the real gap may be much wider than r²SCAN's, as it was by 1.5 to 2 eV in our tests of three dioxides.", "With spin–orbit coupling a gap in r²SCAN is usually too narrow, so it needn't be nearer the real one than the gap without.", "r²SCAN can choose the wrong magnetic order, or give one to a crystal that really has none."], "values": {"formation_energy_eV_per_atom": -2.738, "energy_above_hull_meV_per_atom": 41, "cohesive_energy_eV_per_atom": 5.43, "band_gap_eV": 1.49, "gap_is_direct": true, "least_direct_gap_eV": 1.49, "density_g_per_cm3": 6.26, "volume_Å3_per_atom": 11.93, "magnetic_order": "antiferromagnetic", "kind_of_order_is_decided_in_this_method": true, "net_moment_μB_per_formula_unit": 0.0, "formation_energy_with_spin_orbit_eV_per_atom": -2.771, "band_gap_with_spin_orbit_eV": 1.21, "dimensions_of_bonding": 3, "is_polar": false, "nearest_neighbours_Å": {"Np–O": 1.88, "Li–O": 1.97}, "neighbours": {"Li1": "6 O (2 at 2.02 and 4 at 2.21 Å) [LiO₆ octahedron, angles 83 to 97°]", "Li2": "4 O (2 at 1.97 and 2 at 2.15 Å) [LiO₄ tetrahedron, angles 105 to 118°]", "Np": "6 O (2 at 1.88 and 4 at 2.18 Å, the nearest two 180° apart) [NpO₆ octahedron, uneven bonds, angles 75 to 105°]", "O1": "1 Np at 1.88 Å and 3 Li (1 at 2.15 and 2 at 2.21 Å)", "O2": "2 Li at 1.97 and 2.02 Å and 2 Np at 2.18 Å"}, "shortest_distances_of_other_pairs_Å": {"Li–Li": 3.01, "Li–Np": 3.05, "Np–Np": 3.47}, "lowest_mixture_of_other_formulas": [{"formula": "Li4NpO5", "space_group": "I4/m", "share_of_atoms": 0.714, "formation_energy_eV_per_atom": -2.626, "structure_is_from": "the Materials Project"}, {"formula": "NpO3", "space_group": "I4/mcm", "share_of_atoms": 0.286, "formation_energy_eV_per_atom": -2.971, "structure_is_by_analogy": true}], "energy_above_that_mixture_meV_per_atom": -13}, "measured": ["Measured on Li2NpO4 (phase not stated): formation enthalpy -1828.2 kJ/mol (298.15 K)."], "structure": {"cell": {"a": 6.012, "b": 6.933, "c": 8.012}, "sites": [["Li", "4c", 0.25, 0.25, 0.25], ["Li", "4e", 0, 0.25, 0.6276], ["Np", "4a", 0, 0, 0], ["O", "8h", 0, 0.0163, 0.2342], ["O", "8i", 0.2197, 0.25, 0.9991]], "relaxed_in": "r²SCAN", "before_relaxation": {"source": "a calculated one from the Open Quantum Materials Database", "space_group": "Imma", "cell": {"a": 5.993, "b": 6.968, "c": 8.03}, "sites": [["Li", "4c", 0.25, 0.25, 0.25], ["Li", "4e", 0, 0.25, 0.6308], ["Np", "4a", 0, 0, 0], ["O", "8h", 0, 0.0159, 0.2341], ["O", "8i", 0.2256, 0.25, 0.9992]]}}, "notes_on_the_results": {"notes": ["Through its 6 O, Li1 shares edges with 2 Li and 4 Np, and corners with 6 Li (Li–O–Li 116 to 127°). Through its 4 O, Li2 shares corners with 6 Li (Li–O–Li 116 to 127°) and 6 Np. Through its 6 O, Np shares edges with 4 Li and 2 Np, and corners with 6 Li.", "The crystal lies 41 meV per atom above another structure of this formula, one built by analogy with a form of Li₂UO₄, in space group Pnma. That structure has a formation energy of −2.779 eV per atom and 11.4 Å³ per atom, and is listed with 28 atoms in its primitive cell. On its own mesh of k-points, that structure's gap is 1.6 eV in r²SCAN (a full calculation may find another magnetic order, and a gap that differs by about 1 eV)."]}, "run_times": {"relaxation_and_ground_state": ["The learned potential PET-OMat, first guess at the structure, which DFT may not use (14 atoms): 6 s on 4 vCPUs (Intel Xeon).", "r²SCAN single point, 7 runs: from 13 s (14 atoms, 4×4×4 k-mesh, light settings) to 52 s (28 atoms, 36 k-points, spin-polarised, light settings) on 4 vCPUs (Intel Xeon), summing to 3.7 min.", "r²SCAN single point, 14 runs (spin-polarised): from 14 s to 44 s (both of those: 28 atoms, 32 k-points, light settings) on 16 vCPUs, summing to 6.0 min.", "r²SCAN relaxation (14 atoms, 4×4×4 k-mesh, spin-polarised, 8 steps): 38 s on 16 vCPUs (Intel Xeon).", "r²SCAN single point with band energies, 3 runs (28 atoms, spin-polarised): from 17 s (24 k-points, bands at 12 k-points) to 89 s (108 k-points, bands at 55 k-points) on 16 vCPUs (Intel Xeon), summing to 2.9 min.", "r²SCAN+SOC single point with band energies, 2 runs (28 atoms, 24 k-points): 2.7 min (bands at 12 k-points) and 11 min (with a search for the band edges over many further k-points) on 16 vCPUs (Intel Xeon).", "Together these used 6.4 vCPU-hours."]}}